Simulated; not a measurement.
{"formula": "MoOSeCl7", "space_group": "P-1", "property": "effective masses", "method": {"name": "r²SCAN+U+rVV10 without spin–orbit coupling or phonons, as the bare bands' conductivity masses, averaged over each edge's carriers at 300 K", "program": "The DFT code and BoltzTraP2 26.3.1"}, "notes": ["A carrier's mass is the harmonic mean over directions.", "The distance to the next band is the least at one k-point, among the states within 0.1 eV of the edge.", "The moments are held in their order, which a real crystal may have lost at 300 K. Another order, even of nearly the same energy, can halve or double a heavy mass.", "Values are capped at 50 mₑ. A heavier mass is only rough, and the interpolation's noise can make it far too light.", "These masses can depend strongly on the U, and with the same U two codes differed by a quarter in one of our tests. Real carriers in such a crystal may hop as small polarons, which are left out.", "Coordinates of k are in the reciprocal axes of the conventional cell.", "The remaining notes are on the crystal's structure and ground state.", "r²SCAN+U+rVV10 can choose the wrong magnetic order, or give one to a crystal that really has none.", "A U can give moments to a compound with one d electron that really has none, as it does the metal SrVO₃, and VO₂, whose ions really pair."], "caution": "Some of these results are doubtful; see the notes after them.", "structure": {"cell": {"a": 7.632, "b": 7.939, "c": 9.458, "alpha": 91.57, "beta": 67.35, "gamma": 72.24}, "sites": [["Mo", "2i", 0.1674, 0.1527, 0.1173], ["O", "2i", 0.0514, 0.7818, 0.8958], ["Se", "2i", 0.4968, 0.2637, 0.712], ["Cl", "2i", 0.1021, 0.2742, 0.3657], ["Cl", "2i", 0.1686, 0.8722, 0.204], ["Cl", "2i", 0.2089, 0.3459, 0.693], ["Cl", "2i", 0.2882, 0.3922, 0.0286], ["Cl", "2i", 0.3184, 0.8893, 0.5223], ["Cl", "2i", 0.4031, 0.9743, 0.866], ["Cl", "2i", 0.4332, 0.4924, 0.3266]], "relaxed_in": "r²SCAN+U+rVV10 (U = 2.7 eV on Mo)", "starting_structure": "a calculated one from the Materials Project"}, "values": {"electron_mass_mₑ": 13, "electron_masses_by_direction_mₑ": {"at 20° from [10−1]": 8.3, "at 7° from b": 17, "at 9° from [101]": 22}, "electron_density_of_states_mass_mₑ": 12, "effective_density_of_conduction_states_at_300_K_per_cm3": 1e+21, "conduction_bottom_at": "near k = (0.3, 0.17, 0.62)", "distance_to_the_next_conduction_band_of_its_spin_eV": 0.02, "hole_mass_mₑ": 20, "hole_masses_by_direction_mₑ": {"along b": 7.5, "at 24° from the normal to the bc plane": "over 50", "at 9° from [101]": "over 50"}, "hole_density_of_states_mass_mₑ": 13, "effective_density_of_valence_states_at_300_K_per_cm3": 1.2e+21, "valence_top_at": "zone-boundary point k = (0.5, 0.5, 0.5)", "distance_to_the_next_valence_band_of_its_spin_eV": 0.48}, "ground_state": {"method": "r²SCAN+U+rVV10", "program": "dft", "energy_above_hull_meV_per_atom": 3, "magnetic_order": "antiferromagnetic", "kind_of_order_is_decided_in_this_method": false}, "notes_on_the_results": {"notes": ["Holes, whose edge lies at the zone-boundary point k = (0.5, 0.5, 0.5): 7.46 mₑ along b, 110 at 24° from the normal to the bc plane and 130 at 9° from [101], with a harmonic mean of 19.9. Their density-of-states mass, with all bands and valleys, is 13.1 mₑ. At the edge's own wavevector, the next band of its spin lies 0.56 eV lower. Among the states within 0.1 eV of the edge, that vertical distance falls to about 0.48 eV.", "HSE06 puts the conduction bottom at zone-boundary point k = (0, 0, 0.5), so the electrons' masses may differ from these.", "HSE06 puts the valence top at zone-boundary point k = (0, 0.5, −0.5), so the holes' masses may differ from these.", "The remaining notes are on the crystal's structure and ground state.", "The magnetic order is undecided, since the lowest states are too close to rank with confidence.", "The gap depends on the order: in r²SCAN+U+rVV10 and on the same k-points, another state, with a net moment of 1.0 μB per formula unit, has a gap that is 0.11 eV narrower.", "The gap in r²SCAN+U+rVV10 may be too narrow, but a U on Mo or W can also open a gap in a crystal that is really a metal."], "on_the_method": {"known_error": "We have no test on magnets or on crystals of molecules or on bands as narrow as its electrons' and holes', whose masses depend strongly on the functional and the U, and whose real carriers often hop as small polarons."}}, "run_times": {"this_property": ["r²SCAN+U+rVV10 single point with band energies, 5 runs (20 atoms, 80 k-points, spin-polarised): from 41 s (bands at 1 k-point) to 2.8 min (bands at 320 k-points) on 16 vCPUs (AMD EPYC), summing to 9.5 min.", "BoltzTraP2, band interpolation and Boltzmann transport (20 atoms, 16 bands, 315 irreducible k-points): 6 s on 4 vCPUs (AMD EPYC).", "Together these used 2.5 vCPU-hours."]}}